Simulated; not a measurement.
{"formula": "LiCl", "space_group": "Fm-3m", "property": "the electronic and static permittivities, Born charges and optical vibrations at Γ", "method": {"name": "the dielectric response, starting from the crystal as relaxed in r²SCANh", "program": "our DFT code", "run_in": "r²SCANh", "as_run": ["Our DFT code calculated the response to a field and the vibrations at Γ by perturbation theory in r²SCANh, for the relaxed crystal."], "by_quantity": ["birefringence: r²SCANh, of the electrons alone, at long wavelengths; in size", "refractive index: r²SCANh, of the electrons alone, at long wavelengths"], "in_general": "Perturbation theory gives the electronic permittivity and, except in most magnets, the Born charges. Where it can't take the ground state's functional, another stands in. Harmonic vibrations give the ions' part. Against measurements, r²SCAN's electronic permittivity was typically 5% off (HSE06's 2%), at worst 31% high or 66% low, and the top frequency 3%. Across 120 crystals, r²SCAN's static permittivity was typically 4% off below 20, and 21% above. Our DFT code gives the electrons' response and force constants. A repeat uses VASP. Our own scripts take slopes where runs give only forces or Berry phases, impose symmetry and sum rules, find the modes, and apply Gonze and Lee's formulas."}, "notes": ["Our DFT code calculated the response to a field and the vibrations at Γ by perturbation theory in r²SCANh, for the relaxed crystal."], "structure": {"cell": {"a": 5.108}, "sites": [["Li", "4a", 0, 0, 0], ["Cl", "4b", 0.5, 0.5, 0.5]], "relaxed_in": "r²SCANh", "starting_structure": "a measured one from the Crystallography Open Database"}, "values": {"electronic_permittivity": 2.8, "static_permittivity": 12.3, "refractive_index": 1.673, "birefringence": 0, "lowest_optical_vibration_at_Γ_in_cm⁻¹": 192, "highest_vibration_at_Γ_without_the_longitudinal_shift_in_cm⁻¹": 192, "highest_vibration_at_Γ_with_the_longitudinal_shift_in_cm⁻¹": 402}, "notes_on_the_results": {"notes": ["Electronic permittivity ε∞, with the ions held: 2.80. Well below the gap and above the vibrations, the mean gives a refractive index of 1.673.", "Born charges in e, as means over directions: Li +1.17, Cl −1.17.", "Static permittivity, with the ions free and the cell held: 12.3. The ions' part comes from the vibration at 192 cm⁻¹, whose kinetic energy is 84% Li and 16% Cl.", "Optical vibrations at Γ, without the longitudinal shift, in cm⁻¹: 192* (×3). Those marked * are infrared-active. With the field that a long polar wave brings, the highest frequency in any direction is 402 cm⁻¹."]}, "run_times": {"this_calculation": ["Our DFT code, r²SCANh DFPT Γ-point phonons with their ground state (2 atoms, 7×7×7 k-mesh): 12 s on 16 vCPUs (Intel Xeon).", "Our DFT code, r²SCANh single point (2 atoms, 4×4×4 k-mesh): 16 s on 16 vCPUs (Intel Xeon).", "Our DFT code, r²SCANh DFPT permittivity and Born charges with their ground state, 2 runs (2 atoms): 3 s (4×4×4 k-mesh) and 9 s (7×7×7 k-mesh) on 16 vCPUs (Intel Xeon).", "Together these used 11 vCPU-minutes."]}}